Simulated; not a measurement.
{"formula": "TlCrP2Se7", "space_group": "C2", "property": "magnetic ground state among collinear orders", "method": {"name": "r²SCAN+rVV10", "program": "dft", "known_error": "On insulators without a U in our tests, it told rightly whether a magnet has a net moment or is an antiferromagnet in 124 of 135, missed measured ordered moments by 0.4 μB on average, and gave an order to 9 of 22 that really have none. Its competing phases and elements may have used any of our builds. Put on one zero, their energies agreed within 0.13 meV per atom in nine of ten, but about one magnetic run in fifty ended in another state."}, "notes": ["The moments are spins alone, and a site's is that within a sphere whose radius is about 0.4 of its atom's shortest bond.", "The values with spin–orbit coupling rest on a further run, with no atom moved and the spins started along c. All the others leave it out.", "Without a U, the gap in r²SCAN+rVV10 of a compound with moments on an open d shell can be several times too narrow."], "caution": "Some of these results are doubtful; see the notes after them.", "values": {"magnetic_order": "antiferromagnetic", "kind_of_order_is_decided_in_this_method": true, "net_moment_μB_per_formula_unit": 0.0, "site_moments_μB": {"Cr": [2.84, -2.84]}, "with_spin_orbit": {"sizes_of_spin_moments_μB": {"Cr": 2.84}}, "without_it_on_the_same_k_points": {"sizes_of_spin_moments_μB": {"Cr": 2.84}}, "list_of_orders": [{"order": "the ground state's order (spins opposed in none of the Cr–Cr pairs at 6.47 Å and all at 6.77 Å)", "energy_meV_per_magnetic_atom": -5.7}, {"order": "spins opposed in all of the Cr–Cr pairs at 6.47 Å and all at 6.77 Å", "energy_meV_per_magnetic_atom": -4.6}, {"order": "spins opposed in none of the Cr–Cr pairs at 6.47 Å and half at 6.77 Å", "energy_meV_per_magnetic_atom": -4.4}, {"order": "spins opposed in all of the Cr–Cr pairs at 6.47 Å and half at 6.77 Å", "energy_meV_per_magnetic_atom": -3.1}, {"order": "parallel spins", "energy_meV_per_magnetic_atom": 0}]}, "structure": {"cell": {"a": 9.03, "b": 10.08, "c": 6.469, "beta": 97.59}, "sites": [["Tl", "2a", 0, 0, 0], ["Cr", "2b", 0, 0.6034, 0.5], ["P", "4c", 0.2022, 0.2559, 0.5796], ["Se", "2b", 0, 0.1178, 0.5], ["Se", "4c", 0.1463, 0.4348, 0.7409], ["Se", "4c", 0.1573, 0.6259, 0.2065], ["Se", "4c", 0.1779, 0.7741, 0.6914]], "relaxed_in": "r²SCAN+rVV10", "starting_structure": "a calculated one from the Open Quantum Materials Database"}, "ground_state": {"method": "r²SCAN+rVV10", "program": "dft", "energy_above_hull_meV_per_atom": 11}, "notes_on_the_results": {"notes": ["By their coarse meshes of k-points, the list's energies can be several meV off.", "Spins are parallel out to 6.47 Å, and opposed in all of the Cr–Cr pairs at 6.77 Å and in all at 8.94 Å. The spins form alternating (010) layers, 5.0 Å apart. With its spins parallel, the net moment is 3.00 μB per formula unit, which counts the spin outside the spheres too.", "This is the lowest state found from seven collinear starts. The list's distances and energies, per Cr, are from rougher runs with fewer k-points, on the structure relaxed from parallel spins. With the two compared states relaxed and with the full k-points, this state lies 5.8 meV per Cr below parallel spins. The list leaves out further states, from +1.1 up."]}}